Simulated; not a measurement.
{"material": "La₀.₅Y₀.₅LuO₃/Ba₀.₅Pb₀.₅TiO₃ on PbSnO₃(001)", "family": "junctions of perovskite oxides", "design": {"substrate": "PbSnO3", "face": "001", "first": "La0.5Y0.5LuO3", "second": "Ba0.5Pb0.5TiO3"}, "junction": "La₀.₅Y₀.₅LuO₃/Ba₀.₅Pb₀.₅TiO₃ on PbSnO₃(001)", "structure": "perovskite", "substrate": "PbSnO₃", "face": "(001)", "method": {"program": "dft", "version": "0.2.0 for most permittivities and relaxations of superlattices", "settings": "PAW at 520 eV. Each layer is relaxed in r²SCAN as a strained bulk crystal. Its band edges are those of a dielectric-dependent hybrid, which is PBE0 with its share of exact exchange set once to the inverse of the layer's electronic permittivity in r²SCAN. r²SCAN adds the shifts from a finer k-mesh and from spin–orbit coupling. The potentials at the atoms of an r²SCAN superlattice line up the two layers, whose middles are held while the interfaces relax, and the barriers are the mean of its two interfaces'."}, "check_against_measurements": {"summary": "The barrier for holes was compared with five measured junctions (Schafranek et al., 2011; Treske et al., 2015; Baniecki et al., 2017; Kim et al., 2019; Hoffmann et al., 2026), which are too few for a verdict. Two of the five are photoemission values that their authors think 0.3 and 0.4 eV too small, and two more junctions were left out since laboratories disagree. Its mean error was 0.58 eV in a value, more than the measured values' mean size of 0.34 eV, and 0.43 eV in a change between two junctions, which beats predicting no change (0.73 eV) only through one of the five. Two barriers calculated as 1.1 eV were measured as 0.16 and 0.30 eV, and one calculated as −0.54 eV as 0.15 eV. HSE06, which hadn't been chosen beforehand, did better on the same five, with 0.37 eV in a value and 0.16 eV in a change. The barrier for electrons did worse than predicting no change, with a mean error of 1.2 eV on six junctions, whose values were derived from valence offsets and gaps, or from tunnelling fits that their authors call underestimates (Kim et al., 2017 and 2019; Cho et al., 2021). Alloys and the gaps are unchecked.", "properties": {"barrier for holes": {"bar": "missed, with too few cases, an error in a change of 0.43 eV, against a bar of 0.35 and 0.73 for predicting no change, and an error in a value of 0.58 eV, against a bar of 0.17", "least_change_taken_as_resolved": "0.75 eV"}}, "failed": {"barrier for electrons": "an error in a change of 0.83 eV, against a bar of 0.13 and 0.27 for predicting no change"}}, "warnings": "An alloy is one small ordered cell, the interfaces are undoped, and the atoms don't vibrate. Whether a layer could be grown, or would relax its strain, separate or take another structure, is untested. Each bulk layer keeps a centre of inversion, so a ferroelectric is calculated unpolarised. The superlattice's free planes can polarise. In five junctions with a titanate, barring their moves in the plane changed the r²SCAN line-up by up to 0.05 eV. Relaxed in the DFT code's r²SCAN, eleven alloys' lattice constants lay from 0.1% below to 0.8% above the interpolated ones, so an alloy's strains can be out by that much. Two B cations in equal amounts are in rock-salt order, whose gap may be far from a random alloy's. The layers share an AO plane at one interface and a BO₂ plane at the other, and the barriers are the mean of the two. Those planes leave no charge even where the cations' valences differ, so any electron gas is left out.", "definitions": "The barrier for electrons is the second layer's conduction edge less the first's, and that for holes is the first's valence edge less the second's. Of the four methods, the last is the result, and the only one that the check against measurements speaks of. The substrate only sets the lattice in the plane. Strain is positive under tension, against a lattice that in an alloy is interpolated linearly between calculated ones.", "barriers_from_the_first_layer_into_the_second_eV": {"r²SCAN": {"electrons": -3.282, "holes": 0.478}, "HSE06": {"electrons": -3.23, "holes": -0.085}, "dielectric-dependent hybrid": {"electrons": -3.503, "holes": -0.468}, "that hybrid with spin–orbit coupling": {"electrons": -3.516, "holes": -0.272}}, "calculated_alignment": "straddling (type I)", "layers": [{"material": "La₀.₅Y₀.₅LuO₃", "is_an_ordered_model_of_an_alloy": true, "strains_along_the_cell_vectors_in_the_plane_percent": [-1.29, -1.29], "principal_strains_in_the_plane_percent": [-1.29, -1.29], "strain_along_the_growth_percent": 1.8, "mean_bonds_A": {"Lu–O": 2.203}, "warning": "The spin–orbit shift of a valence edge with Lu 4f in it is r²SCAN's, and is too large. In LaLuO₃ the DFT code gives 0.21 eV in r²SCAN, and 0.04 eV in the hybrid itself.", "mean_B_O_B_angles_degrees": {"in the plane": 139.0, "across the plane": 136.9}, "electronic_permittivity_r2scan": 4.25, "share_of_exact_exchange": 0.235, "orbitals_of_the_edges_r2scan": {"valence": {"O 2p": 0.706, "Lu 5p": 0.009, "Lu 4f": 0.282}, "conduction": {"O 2s": 0.005, "O 2p": 0.047, "Lu 5d": 0.279, "La 5d": 0.171, "La 4f": 0.417, "Y 4d": 0.08}}, "gap_eV": {"r²SCAN": 4.734, "HSE06": 6.074, "dielectric-dependent hybrid": 6.651, "that hybrid with spin–orbit coupling": 6.44}, "structure_before_relaxing_A": {"symbols": ["O", "O", "O", "O", "O", "O", "O", "O", "O", "O", "O", "O", "Lu", "Lu", "Lu", "Lu", "La", "Y", "La", "Y"], "cell": [[5.759, 0.0, 0.0], [0.0, 5.759, 0.0], [0.0, 0.0, 8.315305]], "positions": [[1.295775, 1.583725, -0.207871], [4.175275, 1.295775, 0.207871], [1.583725, 4.463225, -0.207871], [4.463225, 4.175275, 0.207871], [0.287967, 0.0, 2.078826], [2.591533, 2.8795, 2.078826], [1.295775, 1.583725, 4.365523], [4.175275, 1.295775, 3.949782], [1.583725, 4.463225, 4.365523], [4.463225, 4.175275, 3.949782], [-0.287967, 0.0, 6.236479], [3.167467, 2.8795, 6.236479], [0.0, 0.0, 0.0], [2.8795, 2.8795, 0.0], [0.0, 0.0, 4.157653], [2.8795, 2.8795, 4.157653], [2.8795, 0.0, 2.078826], [0.0, 2.8795, 2.078826], [2.8795, 0.0, 6.236479], [0.0, 2.8795, 6.236479]]}, "structure_after_relaxing_A": {"symbols": ["O", "O", "O", "O", "O", "O", "O", "O", "O", "O", "O", "O", "Lu", "Lu", "Lu", "Lu", "La", "Y", "La", "Y"], "cell": [[5.759, 0.0, 0.0], [0.0, 5.759, 0.0], [0.0, 0.0, 8.399807]], "positions": [[1.096068, 1.790045, 7.75942], [4.001483, 1.126111, 0.56162], [1.757517, 4.632889, 7.838187], [4.662932, 3.968955, 0.640388], [0.667365, 0.412909, 2.099952], [2.045196, 3.148189, 2.099952], [1.096068, 1.790045, 4.840291], [4.001483, 1.126111, 3.638283], [1.757517, 4.632889, 4.761524], [4.662932, 3.968955, 3.559516], [5.091635, -0.412909, 6.299856], [3.713804, 2.610811, 6.299856], [0.0, 0.0, -0.0], [2.8795, 2.8795, -0.0], [0.0, 0.0, 4.199904], [2.8795, 2.8795, 4.199904], [2.949938, -0.280697, 2.099952], [-0.121229, 2.593756, 2.099952], [2.809062, 0.280697, 6.299856], [0.121229, 3.165244, 6.299856]]}}, {"material": "Ba₀.₅Pb₀.₅TiO₃", "is_an_ordered_model_of_an_alloy": true, "strains_along_the_cell_vectors_in_the_plane_percent": [2.73, 2.73], "principal_strains_in_the_plane_percent": [2.73, 2.73], "strain_along_the_growth_percent": -1.88, "mean_bonds_A": {"Ti–O": 2.006}, "mean_B_O_B_angles_degrees": {"in the plane": 179.3, "across the plane": 180.0}, "electronic_permittivity_r2scan": 6.78, "share_of_exact_exchange": 0.147, "orbitals_of_the_edges_r2scan": {"valence": {"O 2p": 0.768, "Pb 6s": 0.231}, "conduction": {"Ti 3d": 0.998}}, "gap_eV": {"r²SCAN": 1.929, "HSE06": 2.758, "dielectric-dependent hybrid": 2.68, "that hybrid with spin–orbit coupling": 2.653}, "structure_before_relaxing_A": {"symbols": ["O", "O", "O", "O", "O", "O", "O", "O", "O", "O", "O", "O", "Ti", "Ti", "Ti", "Ti", "Ba", "Pb", "Ba", "Pb"], "cell": [[5.759, 0.0, 0.0], [0.0, 5.759, 0.0], [0.0, 0.0, 7.80193]], "positions": [[1.295775, 1.583725, -0.195026], [4.175275, 1.295775, 0.195026], [1.583725, 4.463225, -0.195026], [4.463225, 4.175275, 0.195026], [0.287983, 0.0, 1.950482], [2.591517, 2.8795, 1.950482], [1.295775, 1.583725, 4.09599], [4.175275, 1.295775, 3.705939], [1.583725, 4.463225, 4.09599], [4.463225, 4.175275, 3.705939], [-0.287983, 0.0, 5.851447], [3.167483, 2.8795, 5.851447], [0.0, 0.0, 0.0], [2.8795, 2.8795, 0.0], [0.0, 0.0, 3.900965], [2.8795, 2.8795, 3.900965], [2.8795, 0.0, 1.950482], [0.0, 2.8795, 1.950482], [2.8795, 0.0, 5.851447], [0.0, 2.8795, 5.851447]]}, "structure_after_relaxing_A": {"symbols": ["O", "O", "O", "O", "O", "O", "O", "O", "O", "O", "O", "O", "Ti", "Ti", "Ti", "Ti", "Ba", "Pb", "Ba", "Pb"], "cell": [[5.759, 0.0, 0.0], [0.0, 5.759, 0.0], [0.0, 0.0, 7.779558]], "positions": [[1.430519, 1.448983, 7.778975], [4.328516, 1.449017, 0.000478], [1.430484, 4.309983, 7.77908], [4.328481, 4.310017, 0.000583], [0.000582, -5.9e-05, 1.94489], [2.879172, 2.87945, 1.94489], [1.430519, 1.448983, 3.890362], [4.328516, 1.449017, 3.889301], [1.430484, 4.309983, 3.890257], [4.328481, 4.310017, 3.889196], [5.758418, 5.9e-05, 5.834669], [2.879828, 2.87955, 5.834669], [-0.0, 0.0, -0.0], [2.8795, 2.8795, 0.0], [-0.0, 0.0, 3.889779], [2.8795, 2.8795, 3.889779], [2.879261, 6.8e-05, 1.94489], [-0.001217, 2.879834, 1.94489], [2.879739, -6.8e-05, 5.834669], [0.001217, 2.879166, 5.834669]]}}], "superlattice": {"thicknesses_A": {"Ba₀.₅Pb₀.₅TiO₃": 21.4, "La₀.₅Y₀.₅LuO₃": 27.3}, "atoms_held": [1, 3, 6, 8, 11, 14, 17, 20, 23, 26, 29, 31, 34, 36, 39, 42, 45, 48, 51, 53, 56, 59, 63, 66, 70, 73, 76, 79, 82, 85, 89, 92, 95, 98, 102, 105, 108, 111, 115, 118], "structure_before_relaxing_A": {"symbols": ["O", "O", "O", "O", "O", "O", "O", "O", "O", "O", "O", "O", "O", "O", "O", "O", "O", "O", "O", "O", "O", "O", "O", "O", "O", "O", "O", "O", "O", "O", "O", "O", "O", "Ti", "Ti", "Ti", "Ti", "Ti", "Ti", "Ti", "Ti", "Ti", "Ti", "Ti", "Ba", "Ba", "Ba", "Pb", "Pb", "Pb", "Ba", "Ba", "Pb", "Pb", "Pb", "O", "O", "O", "O", "O", "O", "O", "O", "O", "O", "O", "O", "O", "O", "O", "O", "O", "O", "O", "O", "O", "O", "O", "O", "O", "O", "O", "O", "O", "O", "O", "O", "O", "O", "O", "O", "O", "O", "O", "Lu", "Lu", "Lu", "Lu", "Lu", "Lu", "Lu", "Lu", "Lu", "Lu", "Lu", "Lu", "Lu", "La", "La", "La", "Y", "Y", "Y", "La", "La", "La", "La", "Y", "Y", "Y"], "cell": [[5.759, 0.0, 0.0], [0.0, 5.759, 0.0], [0.0, 0.0, 48.693157]], "positions": [[1.430519, 1.448983, 48.692574], [1.430519, 1.448983, 7.778975], [1.430519, 1.448983, 15.558533], [4.328516, 1.449017, 7.780036], [4.328516, 1.449017, 15.559594], [1.430484, 4.309983, 48.692679], [1.430484, 4.309983, 7.77908], [1.430484, 4.309983, 15.558638], [4.328481, 4.310017, 7.780141], [4.328481, 4.310017, 15.559699], [0.000582, 5.758941, 1.94489], [0.000582, 5.758941, 9.724448], [0.000582, 5.758941, 17.504006], [2.879172, 2.87945, 1.94489], [2.879172, 2.87945, 9.724448], [2.879172, 2.87945, 17.504006], [1.430519, 1.448983, 3.890362], [1.430519, 1.448983, 11.66992], [1.430519, 1.448983, 19.449478], [4.328516, 1.449017, 3.889301], [4.328516, 1.449017, 11.668859], [4.328516, 1.449017, 19.448417], [1.430484, 4.309983, 3.890257], [1.430484, 4.309983, 11.669815], [1.430484, 4.309983, 19.449373], [4.328481, 4.310017, 3.889196], [4.328481, 4.310017, 11.668754], [4.328481, 4.310017, 19.448312], [5.758418, 5.9e-05, 5.834669], [5.758418, 5.9e-05, 13.614227], [2.879828, 2.87955, 5.834669], [2.879828, 2.87955, 13.614227], [2.879828, 2.87955, 21.393785], [0.0, 0.0, -0.0], [0.0, 0.0, 7.779558], [0.0, 0.0, 15.559116], [2.8795, 2.8795, 7.779558], [2.8795, 2.8795, 15.559116], [0.0, 0.0, 3.889779], [0.0, 0.0, 11.669337], [0.0, 0.0, 19.448895], [2.8795, 2.8795, 3.889779], [2.8795, 2.8795, 11.669337], [2.8795, 2.8795, 19.448895], [2.879261, 6.8e-05, 1.94489], [2.879261, 6.8e-05, 9.724448], [2.879261, 6.8e-05, 17.504006], [5.757783, 2.879834, 1.94489], [5.757783, 2.879834, 9.724448], [5.757783, 2.879834, 17.504006], [2.879739, 5.758932, 5.834669], [2.879739, 5.758932, 13.614227], [0.001217, 2.879166, 5.834669], [0.001217, 2.879166, 13.614227], [0.001217, 2.879166, 21.393785], [1.096068, 1.790045, 22.853349], [1.096068, 1.790045, 31.253156], [1.096068, 1.790045, 39.652963], [4.001483, 1.126111, 24.055356], [4.001483, 1.126111, 32.455163], [4.001483, 1.126111, 40.85497], [4.001483, 1.126111, 0.56162], [1.757517, 4.632889, 22.932116], [1.757517, 4.632889, 31.331923], [1.757517, 4.632889, 39.73173], [4.662932, 3.968955, 24.134124], [4.662932, 3.968955, 32.533931], [4.662932, 3.968955, 40.933738], [4.662932, 3.968955, 0.640388], [0.667365, 0.412909, 25.593688], [0.667365, 0.412909, 33.993495], [0.667365, 0.412909, 42.393302], [2.045196, 3.148189, 25.593688], [2.045196, 3.148189, 33.993495], [2.045196, 3.148189, 42.393302], [1.096068, 1.790045, 28.334027], [1.096068, 1.790045, 36.733834], [1.096068, 1.790045, 45.133641], [4.001483, 1.126111, 27.132019], [4.001483, 1.126111, 35.531826], [4.001483, 1.126111, 43.931633], [1.757517, 4.632889, 28.25526], [1.757517, 4.632889, 36.655067], [1.757517, 4.632889, 45.054874], [4.662932, 3.968955, 27.053252], [4.662932, 3.968955, 35.453059], [4.662932, 3.968955, 43.852866], [5.091635, 5.346091, 21.393785], [5.091635, 5.346091, 29.793592], [5.091635, 5.346091, 38.193399], [5.091635, 5.346091, 46.593206], [3.713804, 2.610811, 29.793592], [3.713804, 2.610811, 38.193399], [3.713804, 2.610811, 46.593206], [0.0, 0.0, 23.493736], [0.0, 0.0, 31.893543], [0.0, 0.0, 40.29335], [2.8795, 2.8795, 23.493736], [2.8795, 2.8795, 31.893543], [2.8795, 2.8795, 40.29335], [2.8795, 2.8795, -0.0], [0.0, 0.0, 27.69364], [0.0, 0.0, 36.093447], [0.0, 0.0, 44.493254], [2.8795, 2.8795, 27.69364], [2.8795, 2.8795, 36.093447], [2.8795, 2.8795, 44.493254], [2.949938, 5.478303, 25.593688], [2.949938, 5.478303, 33.993495], [2.949938, 5.478303, 42.393302], [5.637771, 2.593756, 25.593688], [5.637771, 2.593756, 33.993495], [5.637771, 2.593756, 42.393302], [2.809062, 0.280697, 21.393785], [2.809062, 0.280697, 29.793592], [2.809062, 0.280697, 38.193399], [2.809062, 0.280697, 46.593206], [0.121229, 3.165244, 29.793592], [0.121229, 3.165244, 38.193399], [0.121229, 3.165244, 46.593206]]}, "structure_after_relaxing_A": {"symbols": ["O", "O", "O", "O", "O", "O", "O", "O", "O", "O", "O", "O", "O", "O", "O", "O", "O", "O", "O", "O", "O", "O", "O", "O", "O", "O", "O", "O", "O", "O", "O", "O", "O", "Ti", "Ti", "Ti", "Ti", "Ti", "Ti", "Ti", "Ti", "Ti", "Ti", "Ti", "Ba", "Ba", "Ba", "Pb", "Pb", "Pb", "Ba", "Ba", "Pb", "Pb", "Pb", "O", "O", "O", "O", "O", "O", "O", "O", "O", "O", "O", "O", "O", "O", "O", "O", "O", "O", "O", "O", "O", "O", "O", "O", "O", "O", "O", "O", "O", "O", "O", "O", "O", "O", "O", "O", "O", "O", "O", "Lu", "Lu", "Lu", "Lu", "Lu", "Lu", "Lu", "Lu", "Lu", "Lu", "Lu", "Lu", "Lu", "La", "La", "La", "Y", "Y", "Y", "La", "La", "La", "La", "Y", "Y", "Y"], "cell": [[5.759, 0.0, 0.0], [0.0, 5.759, 0.0], [0.0, 0.0, 48.693157]], "positions": [[1.13674, 1.505403, 48.146752], [1.430519, 1.448983, 7.778975], [1.385501, 1.374882, 15.558475], [4.328516, 1.449017, 7.780036], [4.326593, 1.400078, 15.580563], [1.557521, 4.517251, 48.107474], [1.430484, 4.309983, 7.77908], [1.419509, 4.217278, 15.53906], [4.328481, 4.310017, 7.780141], [4.251689, 4.253229, 15.569716], [0.13131, 5.614071, 1.897967], [0.000582, 5.758941, 9.724448], [0.006181, 5.618791, 17.498478], [2.850269, 2.809675, 2.012907], [2.879172, 2.87945, 9.724448], [2.693147, 2.892226, 17.525476], [1.45225, 1.358916, 3.934893], [1.430519, 1.448983, 11.66992], [1.385433, 1.359323, 19.562379], [4.372125, 1.326577, 3.861757], [4.328516, 1.449017, 11.668859], [4.256862, 1.47742, 19.352188], [1.479752, 4.235783, 3.941302], [1.430484, 4.309983, 11.669815], [1.373714, 4.396317, 19.595729], [4.320102, 4.205286, 3.835635], [4.328481, 4.310017, 11.668754], [4.16436, 4.376361, 19.492621], [5.742392, -0.120067, 5.833475], [5.758418, 5.9e-05, 13.614227], [2.957923, 2.857318, 5.862276], [2.879828, 2.87955, 13.614227], [2.845618, 2.657867, 21.349514], [-0.098997, -0.00137, -0.203381], [0.0, 0.0, 7.779558], [-0.001098, 0.182914, 15.574152], [2.8795, 2.8795, 7.779558], [2.914593, 3.009092, 15.562633], [0.019099, 0.184837, 3.860823], [0.0, 0.0, 11.669337], [0.106633, 0.024341, 19.507871], [2.802941, 2.972899, 3.888688], [2.8795, 2.8795, 11.669337], [3.090673, 2.897028, 19.474561], [2.860092, 0.004969, 1.957227], [2.879261, 6.8e-05, 9.724448], [2.90087, 0.054827, 17.508153], [5.622897, 3.147606, 2.069122], [5.757783, 2.879834, 9.724448], [5.98992, 3.112774, 17.470585], [2.883873, 5.792359, 5.852339], [2.879739, 5.758932, 13.614227], [-0.099154, 3.077325, 5.902539], [0.001217, 2.879166, 13.614227], [0.254838, 2.828458, 21.443082], [0.915502, 1.928118, 23.401708], [1.096068, 1.790045, 31.253156], [1.100617, 1.790061, 39.633735], [3.916986, 1.015053, 23.742532], [4.001483, 1.126111, 32.455163], [4.036698, 1.185051, 40.884931], [4.151334, 1.028711, -0.060486], [1.938654, 4.780207, 23.049757], [1.757517, 4.632889, 31.331923], [1.745074, 4.641397, 39.725721], [4.636345, 3.968929, 24.169045], [4.662932, 3.968955, 32.533931], [4.622986, 4.01546, 40.936308], [4.694245, 4.042197, 0.049684], [0.675507, 0.354252, 25.629397], [0.667365, 0.412909, 33.993495], [0.681325, 0.449681, 42.378147], [2.11284, 3.179469, 25.654076], [2.045196, 3.148189, 33.993495], [2.000804, 3.150045, 42.362848], [1.159917, 1.773772, 28.337325], [1.096068, 1.790045, 36.733834], [1.063941, 1.848427, 45.229008], [4.07195, 1.170754, 27.037442], [4.001483, 1.126111, 35.531826], [4.051878, 1.19952, 43.891214], [1.758638, 4.604964, 28.308101], [1.757517, 4.632889, 36.655067], [1.916771, 4.809099, 44.827413], [4.709918, 3.982043, 27.058618], [4.662932, 3.968955, 35.453059], [4.651141, 4.014641, 43.853157], [5.44237, 5.840376, 21.360045], [5.089246, 5.349595, 29.800537], [5.091635, 5.346091, 38.193399], [5.250913, 5.404904, 46.584015], [3.754, 2.600036, 29.80231], [3.713804, 2.610811, 38.193399], [3.596607, 2.672226, 46.492866], [0.071334, -0.065794, 23.565276], [0.0, 0.0, 31.893543], [-0.002543, 0.016004, 40.286955], [2.844564, 2.861742, 23.583792], [2.8795, 2.8795, 31.893543], [2.860522, 2.88983, 40.285625], [2.878651, 2.886588, -0.134409], [0.020315, 0.001458, 27.712081], [0.0, 0.0, 36.093447], [0.029672, 0.022067, 44.435143], [2.952354, 2.896881, 27.718304], [2.8795, 2.8795, 36.093447], [2.812266, 2.889786, 44.429796], [3.003068, 5.493715, 25.543438], [2.949938, 5.478303, 33.993495], [2.953169, 5.490328, 42.398285], [5.74671, 2.583627, 25.578519], [5.637771, 2.593756, 33.993495], [5.570555, 2.605817, 42.372904], [3.005369, 0.122236, 21.3614], [2.809827, 0.284887, 29.809914], [2.809062, 0.280697, 38.193399], [2.800147, 0.245147, 46.55507], [0.163702, 3.175812, 29.775467], [0.121229, 3.165244, 38.193399], [-0.015979, 3.107717, 46.746544]]}}, "run_times": ["r²SCAN relaxation of a strained layer in the DFT code, 4 runs (20 atoms): 23 to 159 s each on 16 vCPUs (AMD EPYC, Intel Xeon).", "r²SCAN bands and permittivity of a strained layer in the DFT code, 2 runs (20 atoms): 158 to 217 s each on 16 vCPUs (AMD EPYC, Intel Xeon).", "r²SCAN, HSE06, dielectric-dependent hybrid and spin–orbit levels of a strained layer in the DFT code, 2 runs (20 atoms): 236 to 240 s each on 16 vCPUs (AMD EPYC, Intel Xeon).", "r²SCAN relaxation of the superlattice (120 atoms): 719 s on 16 vCPUs (Intel Xeon)."]}